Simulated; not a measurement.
{"formula": "NbSiO4", "space_group": "I4_1/amd", "property": "magnetic ground state among collinear orders", "method": {"name": "r²SCAN", "program": "dft", "known_error": "On insulators without a U in our tests, it told rightly whether a magnet has a net moment or is an antiferromagnet in 124 of 135, missed measured ordered moments by 0.4 μB on average, and gave an order to 9 of 22 that really have none. Its competing phases and elements may have used one too. Put on one zero, their energies agreed within 0.13 meV per atom in nine of ten, but about one magnetic run in fifty ended in another state."}, "notes": ["The moments are spins alone, and a site's is that within a sphere whose radius is about 0.4 of its atom's shortest bond. That holds only a third to three quarters of a 4d or 5d ion's spin."], "caution": "Some of these results are doubtful; see the notes after them.", "values": {"magnetic_order": "antiferromagnetic", "kind_of_order_is_decided_in_this_method": true, "net_moment_μB_per_formula_unit": 0.0, "site_moments_μB": {"Nb": [0.54, -0.54]}, "list_of_orders": [{"order": "the ground state's order (spins opposed in all of the Nb–Nb pairs at 3.61 Å and 1/3 at 5.51 Å)", "energy_meV_per_magnetic_atom": -12.8}, {"order": "spins opposed in 3/4 of the Nb–Nb pairs at 3.61 Å and 5/12 at 5.51 Å", "energy_meV_per_magnetic_atom": -12.8}, {"order": "spins opposed in half of the Nb–Nb pairs at 3.61 Å and half at 5.51 Å", "energy_meV_per_magnetic_atom": -11.6}, {"order": "spins opposed in half of the Nb–Nb pairs at 3.61 Å and 5/6 at 5.51 Å", "energy_meV_per_magnetic_atom": -5.8}, {"order": "parallel spins", "energy_meV_per_magnetic_atom": 0}]}, "structure": {"origin_choice": 2, "cell": {"a": 6.612, "c": 5.861}, "sites": [["Nb", "4a", 0, 0.75, 0.125], ["Si", "4b", 0, 0.25, 0.375], ["O", "16h", 0, 0.0702, 0.1876]], "relaxed_in": "r²SCAN", "starting_structure": "a calculated one from the Alexandria database"}, "ground_state": {"method": "r²SCAN", "program": "dft", "energy_above_hull_meV_per_atom": 101}, "notes_on_the_results": {"notes": ["By their coarse meshes of k-points, the list's energies can be several meV off.", "Spins are opposed in all of the Nb–Nb pairs at 3.62 Å. The spins form alternating (110) layers, 2.3 Å apart.", "This is the lowest state found from seven collinear starts. The list's distances and energies, per Nb, are from rougher runs with fewer k-points, on the structure relaxed from parallel spins. With the two compared states relaxed and with the full k-points, this state lies 13.2 meV per Nb below parallel spins. The list leaves out further states, from −4.8 up.", "Without a U, the gap in r²SCAN of a compound with moments on an open d shell can be several times too narrow."]}}